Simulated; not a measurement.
{"series": "recombinative desorption, as the cover of the other sites changes (reaction: Cl* + H* → HCl(g); crystal: Si; face: (001)-2×1; top layers: with its top layer of Ge; at neighbouring atoms of two dimers in one row (Ge–Cl and Ge–H))", "what_changes": "the cover of the other sites", "about": "These values are gathered from the members' own records, and the series may have further members that aren't given here. A pair of members is compared in the methods that have both. The methods disagree on it if two put it in opposite orders, each by more than any stated margin, and it's otherwise too close to tell if one is within that margin. Signs are counted likewise. A percentage is null where the mean size is within the margin. Agreement between methods doesn't show that they're right.", "quantities": [{"quantity": "the reaction energy, in eV", "methods_and_checks": ["Plane-wave PAW DFT on slabs in the DFT code, with no zero-point terms. A learned potential proposed the structures, r²SCAN+rVV10 converged them, and any other method is a single point on those. This sort of step missed our check against measurements. Against 6 measured barriers to the desorption of H₂ from Si, Ge and diamond, and of HCl and HBr from Ge, with zero-point terms added and the lowest of our mechanisms for each, r²SCAN+rVV10 was off by 0.33 eV on average (15% of their mean size), and too high in 4. On the same structures the error was 0.34 eV (15%) in HSE06-D3(BJ), 0.43 eV (19%) in rev-vdW-DF2, 0.49 eV (21%) in RPBE. Of 8 differences over 0.3 eV between those cases, r²SCAN+rVV10 had the right sign in 8, and was off by 0.63 eV (39%) on average. Most of the references rest on desorption peaks with an assumed prefactor, and are uncertain by about 15%. The largest misses, on diamond, are each for one mechanism. RPBE has no dispersion term, so can put a state that dispersion binds, as it does a large adsorbed molecule, far too high. The methods' agreement is therefore also counted without it."], "members": [{"member": "H", "r²SCAN+rVV10": 2.41, "HSE06-D3(BJ)": 2.44, "rev-vdW-DF2": 2.24, "RPBE": 1.92}, {"member": "none", "r²SCAN+rVV10": 1.76, "HSE06-D3(BJ)": 1.71, "rev-vdW-DF2": 1.5, "RPBE": 1.14}], "agreement": {"margin": 0.03, "all methods but RPBE": {"on_each_member's_sign": {"agree": 2, "disagree": 0}, "on_each_pair's_order": {"agree": 1, "disagree": 0}}, "all methods": {"on_each_member's_sign": {"agree": 2, "disagree": 0}, "on_each_pair's_order": {"agree": 1, "disagree": 0}}, "HSE06-D3(BJ) against r²SCAN+rVV10": {"on_each_member's_sign": {"agree": 2, "disagree": 0}, "on_each_pair's_order": {"agree": 1, "disagree": 0}, "mean_difference": -0.01, "mean_absolute_difference_as_percent_of_the_mean_size": 1.9, "mean_absolute_difference_in_changes_between_members_as_percent_of_their_mean_size": 12.3}, "rev-vdW-DF2 against r²SCAN+rVV10": {"on_each_member's_sign": {"agree": 2, "disagree": 0}, "on_each_pair's_order": {"agree": 1, "disagree": 0}, "mean_difference": -0.215, "mean_absolute_difference_as_percent_of_the_mean_size": 10.3, "mean_absolute_difference_in_changes_between_members_as_percent_of_their_mean_size": 13.8}, "RPBE against r²SCAN+rVV10": {"on_each_member's_sign": {"agree": 2, "disagree": 0}, "on_each_pair's_order": {"agree": 1, "disagree": 0}, "mean_difference": -0.555, "mean_absolute_difference_as_percent_of_the_mean_size": 26.6, "mean_absolute_difference_in_changes_between_members_as_percent_of_their_mean_size": 20.0}}}]}